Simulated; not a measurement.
{"film": "amorphous In–Zn oxide (In:Zn = 1:1)", "defect": "none", "method": "Plane-wave PAW DFT in VASP 6.6.1, with the potentials In_d, Ga_d_GW, Zn, O and H, at 450 eV, in a periodic amorphous cell of about 72 metal atoms, made self-consistent at the one k-point (¼, ¼, ¼). Each run begins with a rough one in PBEsol, which in a charged cell gives a BRMIX warning, as it starts from neutral atoms. Every run is a single point at a structure that r²SCAN relaxed in our DFT code, in a cell that a learned potential had quenched. r²SCAN and LAK are meta-GGAs, and HSE06 is a screened hybrid. A shift is a core electron's binding energy, as XPS sees it, less its element's mean in the perfect cell. An initial-state shift has no hole, and is that of the depth of r²SCAN's 1s level, for the metals too. A shift with the hole comes from the cost in total energy of taking an electron from one atom's O 1s, In 3d, Ga 2p or Zn 2p shell and out of the cell, while the valence electrons relax, without spin, and the atoms and the other core electrons are held. That cost less the 1s level's depth is set against its mean over eight O, or two atoms of that metal, drawn at random from the perfect cell, and the difference is added to the initial-state shift. So a cell's drawn atoms of one element have the same mean shift in every method, and the methods' agreement on the metals is partly by construction. The crystals were relaxed in r²SCAN in VASP, and then run likewise. In, Ga and Zn count as bonded to O within 2.65, 2.35 and 2.5 Å, and to H within 2.45, 2.2 and 2.25, and H to O within 1.3.", "film's_making": "The film is modelled by 7 cubic, periodic and stoichiometric cells of 162 atoms, with no surface and no hydrogen of their own. A learned potential cooled each from a melt, at 10 K/ps from 1,900 to 700 K, at no pressure. 5 more of this film's cells were dropped for beginning to crystallise. r²SCAN relaxed the cells to zero pressure, though a cube keeps a shear stress of about 1 GPa, and aged them: it put a vacancy (neutral, and +2) or a proton at each O, or a hydride beside each metal atom, relaxed, undid that and relaxed again, and kept any form that was over 0.04 eV lower with no O–O or metal–metal bond. A wider search can still find lower ones. A sputtered or ALD film isn't made so, and its structure may differ.", "known_errors": "An initial-state shift can have the wrong sign beside a defect: in our first 450 or so defects, r²SCAN's hole added 0.4 to 1.0 eV at a hydroxyl, and took 0.3 to 1.0 eV from a metal with trapped electrons, 0.2 ± 0.1 from a hydride's metal and 0.1 ± 0.2 from an O beside a vacancy. Beside a charged defect that was alone, with no free carriers, the shifts would be roughly 0.2 eV higher for each positive charge and lower for each negative one, which can be 100% of them, and that isn't added. The few drawn atoms leave the zero of the shifts with a hole unsure by about 0.04 eV, or 8% of a shift of 0.5 eV. In five defects' cells, a cutoff of 600 eV or four k-points moved r²SCAN's shifts by at most 0.01 eV, or 2% of their mean size. Between gases, such shifts were within about 5% of those of PySCF with all electrons, though each metal had only two or three gases. No larger cell was tried, and no second code has repeated a film.", "lab_check": "Against hydroxyls' measured O 1s shifts in eight crystalline hydroxides and oxyhydroxides, r²SCAN's were 14% (0.16 eV) off on average, mostly too small, which passes our bar of 25%. LAK's and HSE06's were 12% off. In amorphous InGaZnO₄, ZnGa₂O₄ and ZnAl₂O₄, seven separations of O 1s from a metal's line, less the same in that metal's own oxide, were 92% (0.23 eV) off in r²SCAN, which misses that bar, though the sources themselves scatter by 0.1 to 0.3 eV. The shifts of metal–metal bonds in GaSe and InSe had the right sign and were 33% too small, but are too few for a test. No shift at a vacancy or a hydride was checked.", "series": "XPS shifts: perfect cells of amorphous In–Zn oxide (In:Zn = 1:1)", "cell": {"name": "cell 5", "atoms": "In36 Zn36 O90", "side_Å": 12.79, "film's_density_g/cm³": 6.32}, "atoms": [{"line": "In 3d of atom 12", "neighbours": "O at 2.06, 2.09, 2.16, 2.17 and 2.31 Å; nearest metal Zn at 3.04 Å", "initial-state_shift_in_r²SCAN_eV": -0.15, "shift_with_the_hole_eV": {"r²SCAN": -0.1, "LAK": -0.13, "HSE06": -0.11}}, {"line": "In 3d of atom 19", "neighbours": "O at 2.17, 2.20, 2.20, 2.23, 2.30 and 2.45 Å; nearest metal In at 3.03 Å", "initial-state_shift_in_r²SCAN_eV": 0.5, "shift_with_the_hole_eV": {"r²SCAN": 0.45, "LAK": 0.48, "HSE06": 0.46}}, {"line": "Zn 2p of atom 46", "neighbours": "O at 1.92, 1.93, 1.99 and 2.10 Å; nearest metal Zn at 2.98 Å", "initial-state_shift_in_r²SCAN_eV": -0.23, "shift_with_the_hole_eV": {"r²SCAN": -0.23, "LAK": -0.25, "HSE06": -0.23}}, {"line": "Zn 2p of atom 71", "neighbours": "O at 1.92, 1.96, 2.00 and 2.07 Å; nearest metal Zn at 2.81 Å", "initial-state_shift_in_r²SCAN_eV": -0.18, "shift_with_the_hole_eV": {"r²SCAN": -0.17, "LAK": -0.16, "HSE06": -0.17}}, {"line": "O 1s of atom 80", "neighbours_(and_how_many_O_each_metal_has)": "Zn at 1.93 Å (4 O), Zn at 1.97 Å (4 O), In at 2.11 Å (6 O), Zn at 2.11 Å (4 O)", "initial-state_shift_in_r²SCAN_eV": -0.01, "shift_with_the_hole_eV": {"r²SCAN": 0.1, "LAK": 0.08, "HSE06": 0.08}}, {"line": "O 1s of atom 91", "neighbours_(and_how_many_O_each_metal_has)": "In at 2.06 Å (5 O), In at 2.08 Å (5 O), In at 2.36 Å (6 O), In at 2.51 Å (6 O)", "initial-state_shift_in_r²SCAN_eV": -0.08, "shift_with_the_hole_eV": {"r²SCAN": -0.17, "LAK": -0.16, "HSE06": -0.15}}, {"line": "O 1s of atom 112", "neighbours_(and_how_many_O_each_metal_has)": "Zn at 1.90 Å (4 O), Zn at 1.91 Å (4 O), Zn at 1.94 Å (4 O), Zn at 2.36 Å (5 O)", "initial-state_shift_in_r²SCAN_eV": -0.57, "shift_with_the_hole_eV": {"r²SCAN": -0.44, "LAK": -0.49, "HSE06": -0.51}}, {"line": "O 1s of atom 114", "neighbours_(and_how_many_O_each_metal_has)": "Zn at 1.99 Å (4 O), In at 2.10 Å (6 O), In at 2.23 Å (6 O), In at 2.28 Å (5 O)", "initial-state_shift_in_r²SCAN_eV": -0.02, "shift_with_the_hole_eV": {"r²SCAN": -0.01, "LAK": 0.01, "HSE06": 0.0}}, {"line": "O 1s of atom 130", "neighbours_(and_how_many_O_each_metal_has)": "Zn at 1.97 Å (4 O), Zn at 2.02 Å (4 O), In at 2.15 Å (5 O), In at 2.32 Å (5 O)", "initial-state_shift_in_r²SCAN_eV": 0.17, "shift_with_the_hole_eV": {"r²SCAN": 0.15, "LAK": 0.15, "HSE06": 0.16}}, {"line": "O 1s of atom 135", "neighbours_(and_how_many_O_each_metal_has)": "In at 2.12 Å (6 O), In at 2.18 Å (6 O), In at 2.27 Å (6 O), In at 2.45 Å (6 O)", "initial-state_shift_in_r²SCAN_eV": 0.31, "shift_with_the_hole_eV": {"r²SCAN": 0.09, "LAK": 0.12, "HSE06": 0.13}}, {"line": "O 1s of atom 142", "neighbours_(and_how_many_O_each_metal_has)": "Zn at 1.97 Å (4 O), In at 2.07 Å (6 O), Zn at 2.08 Å (4 O), In at 2.31 Å (6 O)", "initial-state_shift_in_r²SCAN_eV": -0.09, "shift_with_the_hole_eV": {"r²SCAN": -0.03, "LAK": -0.03, "HSE06": -0.03}}, {"line": "O 1s of atom 154", "neighbours_(and_how_many_O_each_metal_has)": "Zn at 1.95 Å (4 O), In at 2.10 Å (6 O), In at 2.12 Å (6 O), Zn at 2.34 Å (5 O)", "initial-state_shift_in_r²SCAN_eV": -0.11, "shift_with_the_hole_eV": {"r²SCAN": -0.09, "LAK": -0.08, "HSE06": -0.08}}], "initial-state_shifts_of_all_its_atoms_in_r²SCAN_eV": {"In": {"atoms": 36, "standard_deviation": 0.21, "least": -0.42, "most": 0.5, "mean_by_neighbours,_where_three_or_more_have_them": {"the 16 with 5 O": 0.01, "the 19 with 6 O": -0.03}}, "Zn": {"atoms": 36, "standard_deviation": 0.25, "least": -0.45, "most": 0.6, "mean_by_neighbours,_where_three_or_more_have_them": {"the 29 with 4 O": 0.0, "the 6 with 5 O": -0.08}}, "O": {"atoms": 90, "standard_deviation": 0.26, "least": -0.72, "most": 0.54, "mean_by_neighbours,_where_three_or_more_have_them": {"the 5 with In2Zn": -0.26, "the 27 with In2Zn2": 0.08, "the 4 with In3": -0.1, "the 20 with In3Zn": 0.06, "the 10 with In4": 0.05, "the 6 with InZn2": -0.22, "the 11 with InZn3": -0.01, "the 3 with Zn4": -0.11}}}, "mean_binding_energy_of_O_1s_less_a_metal_line's,_less_the_same_in_its_crystalline_oxide_eV": {"In 3d, against In₂O₃": {"r²SCAN": -0.02, "LAK": -0.08, "HSE06": -0.07}, "Zn 2p, against ZnO": {"r²SCAN": -0.55, "LAK": -0.53, "HSE06": -0.52}}, "mean_seconds_for_one_hole_on_16_vCPUs,_with_the_last_two_starting_from_r²SCAN's_orbitals": {"the start in PBEsol": 207, "r²SCAN": 493, "LAK": 482, "HSE06": 2074}, "run_times": ["r²SCAN ground state, with core levels and field gradients, in VASP (162 atoms): 1,143 s on 16 vCPUs (AMD EPYC).", "single points with a core hole in r²SCAN, then LAK, then HSE06, in VASP, 12 runs (162 atoms): 2,195 to 4,361 s each on 16 vCPUs (AMD EPYC, Intel Xeon).", "LAK ground state, with core levels and field gradients, in VASP (162 atoms): 929 s on 16 vCPUs (AMD EPYC).", "HSE06 ground state, with core levels and field gradients, in VASP (162 atoms): 2,212 s on 16 vCPUs (Intel Xeon)."]}